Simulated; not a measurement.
{"series": "Ions by the loss of SH from MCl(SH), in the gas", "what_changes": "the central atom, M", "about": "These values are gathered from the members' own records, and the series may have further members that aren't given here. A pair of members is compared in the methods that have both. The methods disagree on it if two put it in opposite orders, each by more than any stated margin, and it's otherwise too close to tell if one is within that margin. Signs are counted likewise. A percentage is null where the mean size is within the margin. Agreement between methods doesn't show that they're right.", "quantities": [{"quantity": "the threshold at 0 K of dissociative attachment, with the electron on what is lost, in eV", "methods_and_checks": ["A threshold is the least energy that an electron has to bring for the parts at rest, with no barrier or resonance calculated, and a negative one means that the step gives out energy. Single points in PySCF, in a triple-zeta basis with diffuse functions (quadruple zeta for CCSD(T)), on ωB97X-D3(BJ) structures, with a shared spin–orbit shift and, unless the value is vertical, zero-point energy. A member may never have been made. Each ion has the lowest form that any start reached. Other isomers weren't searched for, and may lie lower. Thresholds of attachment aren't checked against measurements."], "members": [{"member": "e⁻ + MgCl(SH) → MgCl + SH⁻", "ωB97M-V": 1.33, "PBE0-D3(BJ)": 1.23, "r²SCAN-D4": 1.21, "B2GP-PLYP-D3(BJ)": 1.28, "CCSD(T)": 1.3}, {"member": "e⁻ + AlCl(SH) → AlCl + SH⁻", "ωB97M-V": -0.42, "PBE0-D3(BJ)": -0.04, "r²SCAN-D4": 0.09, "B2GP-PLYP-D3(BJ)": -0.16, "CCSD(T)": -0.27}, {"member": "e⁻ + SiCl(SH) → SiCl + SH⁻", "ωB97M-V": 1.44, "PBE0-D3(BJ)": 1.44, "r²SCAN-D4": 1.4, "B2GP-PLYP-D3(BJ)": 1.42, "CCSD(T)": 1.37}, {"member": "e⁻ + SeCl(SH) → SeCl + SH⁻", "ωB97M-V": 0.08, "PBE0-D3(BJ)": 0.25, "r²SCAN-D4": 0.2, "B2GP-PLYP-D3(BJ)": 0.15, "CCSD(T)": 0.1}, {"member": "e⁻ + TeCl(SH) → TeCl + SH⁻", "ωB97M-V": -0.08, "PBE0-D3(BJ)": 0.09, "r²SCAN-D4": 0.02, "B2GP-PLYP-D3(BJ)": 0.0, "CCSD(T)": -0.07}], "agreement": {"margin": 0.05, "all methods": {"on_each_member's_sign": {"agree": 3, "disagree": 2}, "on_each_pair's_order": {"agree": 9, "disagree": 1}}, "PBE0-D3(BJ) against ωB97M-V": {"on_each_member's_sign": {"agree": 3, "disagree": 1, "too_close_to_tell": 1}, "on_each_pair's_order": {"agree": 10, "disagree": 0}, "mean_difference": 0.124, "mean_absolute_difference_as_percent_of_the_mean_size": 24.5, "mean_absolute_difference_in_changes_between_members_as_percent_of_their_mean_size": 22.0}, "r²SCAN-D4 against ωB97M-V": {"on_each_member's_sign": {"agree": 3, "disagree": 1, "too_close_to_tell": 1}, "on_each_pair's_order": {"agree": 9, "disagree": 1}, "mean_difference": 0.114, "mean_absolute_difference_as_percent_of_the_mean_size": 26.6, "mean_absolute_difference_in_changes_between_members_as_percent_of_their_mean_size": 27.7}, "B2GP-PLYP-D3(BJ) against ωB97M-V": {"on_each_member's_sign": {"agree": 4, "disagree": 0, "too_close_to_tell": 1}, "on_each_pair's_order": {"agree": 10, "disagree": 0}, "mean_difference": 0.068, "mean_absolute_difference_as_percent_of_the_mean_size": 14.3, "mean_absolute_difference_in_changes_between_members_as_percent_of_their_mean_size": 14.0}, "CCSD(T) against ωB97M-V": {"on_each_member's_sign": {"agree": 5, "disagree": 0}, "on_each_pair's_order": {"agree": 10, "disagree": 0}, "mean_difference": 0.016, "mean_absolute_difference_as_percent_of_the_mean_size": 8.4, "mean_absolute_difference_in_changes_between_members_as_percent_of_their_mean_size": 9.6}}}, {"quantity": "the threshold at 0 K of dissociative ionisation, in eV", "methods_and_checks": ["A threshold is the least energy that an electron has to bring for the parts at rest, with no barrier or resonance calculated, and a negative one means that the step gives out energy. Single points in PySCF, in a triple-zeta basis with diffuse functions (quadruple zeta for CCSD(T)), on ωB97X-D3(BJ) structures, with a shared spin–orbit shift and, unless the value is vertical, zero-point energy. A member may never have been made. Each ion has the lowest form that any start reached. Other isomers weren't searched for, and may lie lower. The check that follows covers only the members that are marked as within it. On 16 measured thresholds of dissociative ionisation (of halomethanes, three hydrides and three carbonyls), ωB97M-V is off by a mean of 0.25 eV (2.1%), which passes the limit of 3% that was set beforehand, as do its trends."], "members": [{"member": "e⁻ + MgCl(SH) → MgCl⁺ + SH + 2 e⁻", "ωB97M-V": 11.22, "PBE0-D3(BJ)": 11.24, "r²SCAN-D4": 11.21, "B2GP-PLYP-D3(BJ)": 11.21, "CCSD(T)": 11.25}, {"member": "e⁻ + AlCl(SH) → AlCl⁺ + SH + 2 e⁻", "ωB97M-V": 11.13, "PBE0-D3(BJ)": 11.28, "r²SCAN-D4": 11.27, "B2GP-PLYP-D3(BJ)": 11.15, "CCSD(T)": 11.22}, {"member": "e⁻ + SiCl(SH) → SiCl⁺ + SH + 2 e⁻", "ωB97M-V": 10.83, "PBE0-D3(BJ)": 11.07, "r²SCAN-D4": 11.09, "B2GP-PLYP-D3(BJ)": 10.87, "CCSD(T)": 10.92}, {"member": "e⁻ + SeCl(SH) → SeCl⁺ + SH + 2 e⁻", "ωB97M-V": 11.68, "PBE0-D3(BJ)": 11.72, "r²SCAN-D4": 11.65, "B2GP-PLYP-D3(BJ)": 11.6, "CCSD(T)": 11.68}, {"member": "e⁻ + TeCl(SH) → TeCl⁺ + SH + 2 e⁻", "ωB97M-V": 11.07, "PBE0-D3(BJ)": 11.11, "r²SCAN-D4": 11.01, "B2GP-PLYP-D3(BJ)": 10.99, "CCSD(T)": 11.03}], "agreement": {"margin": 0.05, "all methods": {"on_each_member's_sign": {"agree": 5, "disagree": 0}, "on_each_pair's_order": {"agree": 8, "disagree": 2}}, "PBE0-D3(BJ) against ωB97M-V": {"on_each_member's_sign": {"agree": 5, "disagree": 0}, "on_each_pair's_order": {"agree": 8, "disagree": 0, "too_close_to_tell": 2}, "mean_difference": 0.098, "mean_absolute_difference_as_percent_of_the_mean_size": 0.9, "mean_absolute_difference_in_changes_between_members_as_percent_of_their_mean_size": 29.7}, "r²SCAN-D4 against ωB97M-V": {"on_each_member's_sign": {"agree": 5, "disagree": 0}, "on_each_pair's_order": {"agree": 8, "disagree": 2}, "mean_difference": 0.06, "mean_absolute_difference_as_percent_of_the_mean_size": 0.9, "mean_absolute_difference_in_changes_between_members_as_percent_of_their_mean_size": 43.8}, "B2GP-PLYP-D3(BJ) against ωB97M-V": {"on_each_member's_sign": {"agree": 5, "disagree": 0}, "on_each_pair's_order": {"agree": 10, "disagree": 0}, "mean_difference": -0.022, "mean_absolute_difference_as_percent_of_the_mean_size": 0.4, "mean_absolute_difference_in_changes_between_members_as_percent_of_their_mean_size": 18.4}, "CCSD(T) against ωB97M-V": {"on_each_member's_sign": {"agree": 5, "disagree": 0}, "on_each_pair's_order": {"agree": 9, "disagree": 0, "too_close_to_tell": 1}, "mean_difference": 0.034, "mean_absolute_difference_as_percent_of_the_mean_size": 0.4, "mean_absolute_difference_in_changes_between_members_as_percent_of_their_mean_size": 18.9}}}, {"quantity": "the threshold at 0 K of dissociative attachment, with the electron on what remains, in eV", "methods_and_checks": ["A threshold is the least energy that an electron has to bring for the parts at rest, with no barrier or resonance calculated, and a negative one means that the step gives out energy. Single points in PySCF, in a triple-zeta basis with diffuse functions (quadruple zeta for CCSD(T)), on ωB97X-D3(BJ) structures, with a shared spin–orbit shift and, unless the value is vertical, zero-point energy. A member may never have been made. Each ion has the lowest form that any start reached. Other isomers weren't searched for, and may lie lower. Thresholds of attachment aren't checked against measurements."], "members": [{"member": "e⁻ + MgCl(SH) → MgCl⁻ + SH", "ωB97M-V": 1.98, "PBE0-D3(BJ)": 1.91, "r²SCAN-D4": 2.04, "B2GP-PLYP-D3(BJ)": 1.98, "CCSD(T)": 1.96}, {"member": "e⁻ + AlCl(SH) → AlCl⁻ + SH", "ωB97M-V": 1.83, "PBE0-D3(BJ)": 1.87, "r²SCAN-D4": 1.98, "B2GP-PLYP-D3(BJ)": 1.92, "CCSD(T)": 1.83}, {"member": "e⁻ + SiCl(SH) → SiCl⁻ + SH", "ωB97M-V": 2.6, "PBE0-D3(BJ)": 2.33, "r²SCAN-D4": 2.24, "B2GP-PLYP-D3(BJ)": 2.43, "CCSD(T)": 2.39}, {"member": "e⁻ + SeCl(SH) → SeCl⁻ + SH", "ωB97M-V": -0.04, "PBE0-D3(BJ)": 0.1, "r²SCAN-D4": 0.07, "B2GP-PLYP-D3(BJ)": -0.05, "CCSD(T)": -0.09}, {"member": "e⁻ + TeCl(SH) → TeCl⁻ + SH", "ωB97M-V": -0.12, "PBE0-D3(BJ)": 0.02, "r²SCAN-D4": -0.01, "B2GP-PLYP-D3(BJ)": -0.09, "CCSD(T)": -0.14}], "agreement": {"margin": 0.05, "all methods": {"on_each_member's_sign": {"agree": 3, "disagree": 1, "too_close_to_tell": 1}, "on_each_pair's_order": {"agree": 8, "disagree": 0, "too_close_to_tell": 2}}, "PBE0-D3(BJ) against ωB97M-V": {"on_each_member's_sign": {"agree": 3, "disagree": 0, "too_close_to_tell": 2}, "on_each_pair's_order": {"agree": 9, "disagree": 0, "too_close_to_tell": 1}, "mean_difference": -0.004, "mean_absolute_difference_as_percent_of_the_mean_size": 10.0, "mean_absolute_difference_in_changes_between_members_as_percent_of_their_mean_size": 13.8}, "r²SCAN-D4 against ωB97M-V": {"on_each_member's_sign": {"agree": 3, "disagree": 0, "too_close_to_tell": 2}, "on_each_pair's_order": {"agree": 10, "disagree": 0}, "mean_difference": 0.014, "mean_absolute_difference_as_percent_of_the_mean_size": 12.0, "mean_absolute_difference_in_changes_between_members_as_percent_of_their_mean_size": 14.3}, "B2GP-PLYP-D3(BJ) against ωB97M-V": {"on_each_member's_sign": {"agree": 4, "disagree": 0, "too_close_to_tell": 1}, "on_each_pair's_order": {"agree": 9, "disagree": 0, "too_close_to_tell": 1}, "mean_difference": -0.012, "mean_absolute_difference_as_percent_of_the_mean_size": 4.6, "mean_absolute_difference_in_changes_between_members_as_percent_of_their_mean_size": 7.5}, "CCSD(T) against ωB97M-V": {"on_each_member's_sign": {"agree": 4, "disagree": 0, "too_close_to_tell": 1}, "on_each_pair's_order": {"agree": 9, "disagree": 0, "too_close_to_tell": 1}, "mean_difference": -0.06, "mean_absolute_difference_as_percent_of_the_mean_size": 4.6, "mean_absolute_difference_in_changes_between_members_as_percent_of_their_mean_size": 6.0}}}]}